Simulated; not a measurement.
{"formula": "CaNiNb2N4", "space_group": "Cmcm", "property": "electric field gradients and quadrupole couplings", "method": {"name": "r²SCAN", "program": "our DFT code", "known_error": "In our tests on 74 crystals, none a known magnet or with a U, 83 quadrupole couplings lay typically 10% from the measured ones, but small ones can be far off, and in four salts with nearly degenerate d orbitals Fe's Mössbauer splittings were mostly 1.6 to 3 times too large."}, "notes": ["The gradients are for atoms at rest. Vzz is the tensor's principal value of largest size. A coupling is the size of eQVzz/h, for the isotope's tabulated quadrupole moment Q (Stone, IAEA, INDC(NDS)-0833, 2021). A site's number counts its element's sites in the structure's order.", "The gradient at Ni is less sure than the known error says. In our repeats of gradients over 0.3 × 10²¹ V/m² that passed our other checks, our DFT code's and VASP's sizes differed by over a quarter at 17 of 48 sites of Ni and 12 of 44 of Ir, against 4% of all others.", "The gradients are those of the magnetic state, whose order, uneven filling of the orbitals or slight distortion can give a site a gradient or an asymmetry that the structure's symmetry forbids. Where it makes a site's atoms differ, the largest is given. An NQR line leaves out the hyperfine field of that order, which would split it."], "caution": "Some of these results are doubtful; see the notes after them.", "values": {"sites": {"Ca": {"Vzz_1e21_V_per_m2": 2.93, "asymmetry": 0.08, "isotope": "43Ca", "quadrupole_coupling_size_MHz": 2.89, "highest_NQR_line_MHz": 0.619}, "Ni": {"Vzz_1e21_V_per_m2": -2.53, "asymmetry": 0.58, "isotope": "61Ni", "quadrupole_coupling_size_MHz": 9.92, "highest_NQR_line_MHz": 5.23}, "Nb": {"Vzz_1e21_V_per_m2": -3.23, "asymmetry": 0.53, "Vzz_axis": "towards a neighbouring N", "isotope": "93Nb", "quadrupole_coupling_size_MHz": 25.0, "highest_NQR_line_MHz": 4.07}, "N1": {"Vzz_1e21_V_per_m2": -0.87, "asymmetry": 0.32, "isotope": "14N", "quadrupole_coupling_size_MHz": 0.432, "highest_NQR_line_MHz": 0.359}, "N2": {"Vzz_1e21_V_per_m2": 2.86, "asymmetry": 0.65, "isotope": "14N", "quadrupole_coupling_size_MHz": 1.41, "highest_NQR_line_MHz": 1.29}, "N3": {"Vzz_1e21_V_per_m2": 1.21, "asymmetry": 0.56, "isotope": "14N", "quadrupole_coupling_size_MHz": 0.599, "highest_NQR_line_MHz": 0.533}}}, "structure": {"cell": {"a": 3.131, "b": 10.568, "c": 10.774}, "sites": [["Ca", "4c", 0, 0.107, 0.25], ["Ni", "4c", 0, 0.8385, 0.25], ["Nb", "8f", 0, 0.3685, 0.0573], ["N", "4a", 0, 0, 0], ["N", "4c", 0, 0.4427, 0.25], ["N", "8f", 0, 0.2702, 0.6079]], "relaxed_in": "r²SCAN", "starting_structure": "a calculated one from the Alexandria database"}, "ground_state": {"method": "r²SCAN", "program": "our DFT code", "energy_above_hull_meV_per_atom": 53, "magnetic_order": "ferromagnetic", "kind_of_order_is_decided_in_this_method": false}, "notes_on_the_results": {"notes": ["By Löwdin's projections, Nb's d orbitals hold 3.64 electrons, and dxy + dx²−y² − (dxz + dyz)/2 − dz² is +0.01, with z along the axis of Vzz. These counts move charge from anions to cations, so they compare only between sites with like neighbours, and to about 0.03 electron. A positive imbalance makes Vzz more positive, but uneven p orbitals, which aren't counted, often outweigh it.", "At Ca, Ni, N1, N2 and N3, a coarser mesh of k-points may change the gradient by up to a quarter, or by 0.04 × 10²¹ V/m² where it is small.", "The remaining notes are on the crystal's structure and ground state.", "The magnetic order is undecided, since the lowest states are too close to rank with confidence. DFT often gives a metal weak moments that the real one lacks, so this one's may not be real."]}, "run_times": {"this_property": ["Our DFT code, r²SCAN single point with electric field gradients, 2 runs (16 atoms, spin-polarised): 2.0 min (576 k-points) and 3.1 min (1,200 k-points) on 16 vCPUs (Intel Xeon).", "Our DFT code, r²SCAN single point (16 atoms, 576 k-points, spin-polarised): 2.1 min on 16 vCPUs (Intel Xeon).", "Together these used 1.9 vCPU-hours."]}}